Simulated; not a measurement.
{"material": "amorphous SiO₂/largely crystalline HfO₂ with an oxide layer of 75% Sn and 25% Mg", "family": "dipole layers between amorphous silica and largely crystalline hafnia", "design": {"dopant": "Sn", "codopant": "Mg", "share": 25}, "added_cations_1e14_per_cm2": {"Mg": 1.81, "Sn": 5.44}, "method": "Learned potentials made this structure. NEP89 quenched the two films, and PET-MAD relaxed them, and then, with every mass set to 25 u, melted the middle of the stack at 5000 K, held it at 3200 K for 4.5 ps, cooled it to 1400 K in 9 ps and then to 100 K, and relaxed it. r²SCAN at 500 eV (PAW, Γ point, dipole correction) then relaxed it for up to 12 steps, towards 0.12 eV/Å. Atoms tagged 0 stayed where the potentials put them, and those tagged 2 moved as one body. The undoped stacks' and crystalline oxides' values were calculated beforehand in the DFT code, with the same PAW files. A threshold shift is the vacuum step of a blank, which is the same stack with a layer of HfO₂, less this stack's.", "check_against_measurements": "This method missed its check: for six elements, differences between mean shifts were 0.32 V off, where 0.25 was allowed and predicting no change gives 0.44. That supports a large change's direction, and not its size. The other quantities are unchecked. No measured shift was compared for Sn.", "limits": "There is no silicon channel, gate metal or fixed charge, and the layer was put at the interface by hand. The potentials have no explicit long-range electrostatics. PET-MAD's energies favour large dipoles more than r²SCAN's do, so it probably exaggerates differences between layers. The slab's free faces can set its gap. The melt's height is fixed by an assumed volume for each oxide, which the added thickness mostly repeats.", "note": "This is one small glass. Its step scatters from glass to glass by 0.6 to 1.2 V, depending on the layer, so only the mean of many is a prediction. A state's shares are as the DFT code divides it among the atoms, and another division would give other shares.", "zero_of_the_shifts": "The blank only adds HfO₂ to HfO₂, which should shift nothing, yet its vacuum step lies 0.26 ± 0.05 V from that of the stack with no layer, for an unknown cause. So the zero of these shifts is unsure by about that much, and those from the blank were mostly more negative than the measured ones. This layer's mean shift is negative from the blank and positive from the stack with no layer, so the calculation doesn't show which way it moves a threshold.", "threshold_shift_of_all_cells_V": {"mean": -0.098, "standard_error": 0.077, "cells": 116, "mean_from_the_stack_with_no_layer": 0.179}, "left_out_of_the_mean_because": "the gap was under 0.2 eV", "r2SCAN": {"vacuum_step_hafnia_less_silica_eV": -0.078, "slab_gap_eV": 0.014, "highest_filled_state_shares": {"O": 0.55, "Si": 0.02, "Hf": 0.01, "Sn": 0.41, "Mg": 0.0}, "lowest_empty_state_shares": {"O": 0.91, "Si": 0.0, "Hf": 0.04, "Sn": 0.05, "Mg": 0.0}, "threshold_shift_V": -0.376, "largest_force_left_eV_per_angstrom": 0.118, "dopants": {"Mg": {"effective_coordination_number": 4.12, "oxygen_bond_angstrom": 2.033, "share_of_its_oxygens_on_Si": 0.67, "share_of_its_oxygens_on_Hf": 0.22}, "Sn": {"effective_coordination_number": 4.77, "oxygen_bond_angstrom": 2.041, "share_of_its_oxygens_on_Si": 0.38, "share_of_its_oxygens_on_Hf": 0.65}}, "Si_O_Si_bridges": 40, "oxygens_on_one_Si": 15, "O_O_bonds": 0}, "structure_from_the_learned_potentials": {"cell_angstrom": [10.5, 10.5, 29.0], "elements": "O O Si Si Si O O O Si O O Si O O Si O Si O Si Si O O O O O Si O Si O O O O Si O Si Si O O Si O O O O Si O O O O O O Si O O Si O O O O O O Si O Si O Si Si O O O Si Si O O O O O O O Hf O O Hf O Hf O Hf Hf O Hf O Hf Hf O O Hf O O O Hf O O O O O O Hf O O Hf O O Hf O O Hf O Hf O Hf O Hf Hf Hf O Hf O Hf O O O Hf O O O O O O O O O Hf O O Hf O Sn Mg O O Sn O O O Sn Sn O Sn O O O O O Sn Mg O O", "tags": "1110001110011001101110100001111000000010001001111010111100111110101110002211112111212211122112112221222112211121111121111221221112121211221111121111111111111111111111", "positions_angstrom": [[4.746, 3.878, 19.222], [9.425, 0.721, 10.538], [1.752, 6.218, 11.078], [5.177, 0.056, 6.806], [10.236, 8.836, 7.192], [8.065, 0.122, 8.505], [5.217, 4.141, 10.827], [2.08, 2.261, 10.558], [9.635, 6.591, 12.69], [1.141, 4.42, 7.586], [4.697, 5.555, 5.626], [9.443, 3.357, 13.166], [0.394, 2.786, 12.603], [2.021, 5.082, 5.221], [1.091, 3.98, 6.019], [1.902, 4.703, 11.632], [2.498, 7.588, 15.355], [6.965, 6.523, 6.769], [9.02, 9.956, 9.659], [4.758, 4.062, 9.318], [1.221, 6.212, 9.522], [5.476, 10.496, 8.369], [5.987, 7.06, 10.552], [4.266, 1.364, 6.407], [8.49, 2.088, 6.776], [3.159, 6.142, 5.751], [2.283, 10.496, 5.436], [5.912, 1.264, 9.334], [8.229, 2.737, 12.177], [3.198, 6.935, 10.998], [2.372, 9.852, 11.888], [9.384, 10.019, 6.396], [2.674, 8.983, 5.949], [4.204, 9.258, 6.527], [2.622, 1.268, 6.419], [8.585, 3.684, 6.433], [8.774, 4.814, 7.613], [2.877, 6.382, 7.339], [2.926, 1.452, 9.429], [6.706, 0.15, 6.2], [2.934, 7.616, 5.068], [1.292, 8.655, 6.781], [3.148, 2.94, 13.04], [8.154, 0.487, 6.927], [1.854, 2.555, 5.841], [8.149, 6.711, 9.172], [3.217, 4.551, 9.106], [7.89, 1.681, 16.642], [8.088, 8.914, 10.483], [9.471, 7.399, 6.999], [4.72, 7.182, 11.624], [7.084, 4.106, 5.842], [4.792, 8.803, 11.79], [1.89, 3.128, 11.997], [6.929, 2.453, 8.998], [3.664, 0.176, 10.07], [10.009, 3.853, 5.586], [5.543, 4.683, 7.989], [1.637, 6.176, 15.362], [8.317, 6.696, 11.78], [7.569, 7.372, 10.517], [9.671, 5.002, 13.212], [1.725, 9.531, 13.305], [2.164, 1.002, 7.979], [3.923, 10.114, 11.582], [2.068, 5.464, 8.402], [0.514, 6.894, 11.871], [4.418, 2.298, 9.121], [9.487, 9.072, 16.332], [8.352, 6.4, 7.632], [6.032, 5.204, 6.516], [10.206, 9.215, 8.773], [9.264, 3.313, 22.288], [1.759, 10.173, 21.669], [5.369, 6.765, 18.229], [2.278, 8.108, 13.821], [9.731, 3.37, 18.196], [0.522, 0.72, 17.992], [3.201, 8.574, 22.118], [9.573, 7.378, 14.091], [7.564, 4.433, 20.298], [6.839, 1.166, 12.678], [9.843, 8.657, 23.932], [5.736, 3.66, 20.95], [1.789, 1.578, 23.594], [2.97, 1.537, 21.931], [3.669, 2.211, 18.531], [4.81, 5.628, 21.036], [5.474, 6.027, 16.173], [4.018, 3.355, 22.084], [8.576, 1.394, 22.083], [0.497, 0.091, 19.928], [0.319, 8.657, 19.505], [6.7, 4.729, 22.828], [5.808, 0.037, 21.067], [6.824, 9.03, 17.652], [9.655, 7.007, 22.047], [7.102, 7.72, 23.859], [5.826, 6.593, 22.907], [9.872, 1.732, 20.415], [9.77, 10.148, 21.793], [1.394, 3.529, 21.794], [1.87, 8.625, 23.748], [6.822, 1.952, 21.291], [0.154, 9.651, 13.044], [0.516, 6.9, 23.508], [1.613, 6.789, 21.809], [4.699, 10.376, 15.503], [6.404, 7.941, 19.689], [2.294, 4.949, 20.181], [1.782, 5.004, 23.817], [3.861, 5.758, 19.053], [6.973, 4.534, 17.222], [5.387, 1.843, 17.39], [1.81, 0.228, 16.504], [9.44, 6.03, 17.008], [8.609, 5.217, 22.049], [3.928, 4.806, 17.083], [0.647, 3.37, 19.795], [4.908, 6.27, 12.886], [1.094, 6.885, 19.779], [2.913, 5.15, 22.108], [0.401, 3.362, 23.488], [7.061, 7.041, 15.652], [8.272, 8.516, 22.454], [9.785, 1.396, 23.776], [5.29, 10.297, 17.349], [10.142, 5.215, 20.052], [4.56, 1.6, 20.303], [7.269, 10.31, 22.452], [8.249, 7.743, 16.997], [9.806, 5.187, 23.829], [2.887, 2.086, 16.04], [5.286, 8.365, 21.67], [7.296, 6.886, 21.439], [3.32, 0.261, 17.945], [3.831, 6.74, 23.169], [4.197, 10.498, 22.356], [2.016, 1.654, 20.093], [3.048, 7.635, 20.144], [8.479, 4.975, 18.52], [5.865, 2.075, 14.206], [0.023, 0.816, 15.394], [0.577, 10.246, 23.382], [6.305, 0.753, 10.796], [6.524, 2.967, 16.018], [4.872, 4.378, 12.887], [7.594, 9.322, 20.398], [0.457, 3.872, 15.762], [8.861, 2.668, 9.974], [2.239, 0.186, 14.33], [4.62, 0.674, 12.612], [1.938, 3.298, 18.211], [2.017, 4.65, 16.679], [9.748, 2.331, 16.413], [1.91, 8.766, 16.303], [3.881, 1.39, 14.409], [8.007, 6.939, 18.875], [7.845, 10.325, 13.577], [1.956, 6.215, 18.08], [4.025, 7.264, 15.679], [8.831, 2.993, 14.608], [9.435, 9.704, 14.536], [10.164, 5.734, 15.234], [5.582, 4.416, 14.918], [5.177, 9.63, 19.391]]}, "structure_after_r2SCAN": {"cell_angstrom": [10.5, 10.5, 29.0], "elements": "O O Si Si Si O O O Si O O Si O O Si O Si O Si Si O O O O O Si O Si O O O O Si O Si Si O O Si O O O O Si O O O O O O Si O O Si O O O O O O Si O Si O Si Si O O O Si Si O O O O O O O Hf O O Hf O Hf O Hf Hf O Hf O Hf Hf O O Hf O O O Hf O O O O O O Hf O O Hf O O Hf O O Hf O Hf O Hf O Hf Hf Hf O Hf O Hf O O O Hf O O O O O O O O O Hf O O Hf O Sn Mg O O Sn O O O Sn Sn O Sn O O O O O Sn Mg O O", "tags": "1110001110011001101110100001111000000010001001111010111100111110101110002211112111212211122112112221222112211121111121111221221112121211221111121111111111111111111111", "positions_angstrom": [[4.08, 3.871, 19.09], [9.421, 0.691, 10.527], [1.561, 6.248, 11.032], [5.177, 0.056, 6.806], [10.236, 8.836, 7.192], [8.065, 0.122, 8.505], [5.178, 4.13, 10.829], [1.961, 2.293, 10.499], [9.366, 6.559, 12.596], [1.141, 4.42, 7.586], [4.697, 5.555, 5.626], [9.195, 3.34, 13.052], [0.16, 2.835, 12.464], [2.021, 5.082, 5.221], [1.091, 3.98, 6.019], [1.744, 4.732, 11.571], [1.95, 7.595, 15.15], [6.965, 6.523, 6.769], [8.996, 9.912, 9.645], [4.738, 4.083, 9.312], [1.135, 6.221, 9.451], [5.476, 10.496, 8.369], [5.783, 7.171, 10.459], [4.266, 1.364, 6.407], [8.49, 2.088, 6.776], [3.159, 6.142, 5.751], [2.283, 10.496, 5.436], [5.791, 1.266, 9.36], [8.039, 2.791, 11.942], [2.998, 6.987, 10.996], [2.136, 9.902, 11.734], [9.384, 10.019, 6.396], [2.674, 8.983, 5.949], [4.204, 9.258, 6.527], [2.622, 1.268, 6.419], [8.585, 3.684, 6.433], [8.774, 4.814, 7.613], [2.877, 6.382, 7.339], [2.86, 1.485, 9.418], [6.706, 0.15, 6.2], [2.934, 7.616, 5.068], [1.292, 8.655, 6.781], [2.885, 2.965, 12.999], [8.154, 0.487, 6.927], [1.854, 2.555, 5.841], [8.036, 6.713, 9.148], [3.203, 4.582, 9.138], [7.384, 1.762, 16.586], [8.011, 8.903, 10.44], [9.471, 7.399, 6.999], [4.537, 7.236, 11.581], [7.084, 4.106, 5.842], [4.582, 8.84, 11.824], [1.679, 3.16, 11.917], [6.844, 2.427, 8.958], [3.62, 0.213, 10.039], [10.009, 3.853, 5.586], [5.543, 4.683, 7.989], [1.081, 6.188, 15.158], [8.038, 6.645, 11.71], [7.383, 7.395, 10.447], [9.344, 4.99, 13.181], [1.371, 9.568, 13.096], [2.164, 1.002, 7.979], [3.717, 10.136, 11.559], [2.068, 5.464, 8.402], [0.238, 6.833, 11.769], [4.357, 2.322, 9.112], [8.897, 9.16, 16.185], [8.352, 6.4, 7.632], [6.032, 5.204, 6.516], [10.206, 9.215, 8.773], [8.607, 3.351, 22.124], [1.101, 10.211, 21.505], [4.732, 6.813, 18.103], [1.887, 8.125, 13.609], [9.131, 3.451, 18.065], [-0.083, 0.875, 17.748], [2.543, 8.612, 21.954], [9.221, 7.409, 13.963], [6.915, 4.469, 20.146], [6.572, 1.286, 12.753], [9.185, 8.695, 23.769], [5.104, 3.715, 20.823], [1.132, 1.616, 23.43], [2.312, 1.575, 21.767], [3.006, 2.226, 18.381], [4.18, 5.701, 20.835], [4.929, 6.067, 16.037], [3.361, 3.393, 21.92], [7.918, 1.432, 21.919], [-0.148, 0.16, 19.758], [-0.336, 8.731, 19.284], [6.042, 4.767, 22.664], [5.104, 0.09, 20.913], [6.258, 9.125, 17.687], [8.998, 7.045, 21.883], [6.444, 7.758, 23.695], [5.169, 6.631, 22.744], [9.214, 1.768, 20.233], [9.112, 10.186, 21.629], [0.736, 3.567, 21.63], [1.212, 8.663, 23.584], [6.132, 1.981, 21.172], [-0.201, 9.64, 12.82], [-0.142, 6.938, 23.344], [0.955, 6.827, 21.645], [4.128, 10.309, 15.409], [5.704, 7.888, 19.594], [1.643, 5.035, 20.019], [1.124, 5.042, 23.653], [3.221, 5.736, 18.869], [6.351, 4.615, 17.165], [4.814, 1.828, 17.32], [1.284, 0.248, 16.282], [8.851, 6.138, 16.921], [7.951, 5.255, 21.885], [3.355, 4.829, 16.898], [0.02, 3.437, 19.635], [4.752, 6.303, 12.822], [0.448, 6.953, 19.601], [2.255, 5.188, 21.945], [-0.257, 3.4, 23.324], [6.492, 7.193, 15.649], [7.614, 8.554, 22.29], [9.127, 1.434, 23.612], [4.653, 10.308, 17.261], [9.507, 5.282, 19.921], [3.878, 1.582, 20.139], [6.611, 10.348, 22.288], [7.711, 7.869, 16.975], [9.148, 5.225, 23.665], [2.389, 2.085, 15.923], [4.628, 8.403, 21.507], [6.632, 6.93, 21.285], [2.688, 0.249, 17.818], [3.173, 6.778, 23.005], [3.539, 10.536, 22.192], [1.362, 1.704, 19.909], [2.373, 7.726, 19.995], [7.893, 5.043, 18.429], [5.474, 2.04, 14.285], [-0.445, 0.79, 15.189], [-0.081, 10.284, 23.218], [6.215, 0.835, 10.833], [5.962, 3.0, 16.05], [4.606, 4.417, 12.811], [6.915, 9.4, 20.272], [-0.15, 3.888, 15.659], [8.658, 2.501, 9.952], [1.817, 0.238, 14.137], [4.369, 0.731, 12.572], [1.342, 3.384, 18.06], [1.434, 4.695, 16.512], [9.271, 2.245, 16.356], [1.279, 8.785, 16.026], [3.478, 1.405, 14.328], [7.397, 7.005, 18.82], [7.481, 10.302, 13.456], [1.344, 6.261, 17.903], [3.459, 7.273, 15.55], [8.427, 2.77, 14.34], [9.089, 9.61, 14.341], [9.595, 5.776, 15.173], [5.15, 4.446, 14.825], [4.502, 9.599, 19.258]]}, "run_times": ["melt and quench of 2 cells with the learned potential PET-MAD, 64 runs (166 atoms): 2,126 to 6,181 s each on 4 vCPUs (AMD EPYC, Intel Xeon).", "r²SCAN relaxation, 127 runs (166 atoms): 137 to 1,280 s each on 16 vCPUs (AMD EPYC, Intel Xeon).", "HSE06 single point, 4 runs (166 atoms): 487 to 764 s each on 16 vCPUs (AMD EPYC, Intel Xeon)."]}